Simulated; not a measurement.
{"formula": "C8H5F3O2", "space_group": "P2_1/c", "property": "orbital make-up of the electronic states", "method": {"name": "r²SCAN+rVV10, with Löwdin's projections of the states", "program": "our DFT code", "known_error": "In our tests on 61 crystals, our DFT code and VASP agreed within 0.05 eV on a centre and 1 point on a share nine times in ten, but another choice of orbitals often changes a share by 10 to 60% of itself, and typically moves a centre by 0.1 eV, or by 0.3 for an early metal's d and 0.7 for a metal's p."}, "notes": ["Our DFT code projects the states on free atoms' orbitals, made orthogonal by Löwdin's method, and our own script averages over energy, so counts and shares are approximate.", "A shell's centre is the mean energy of the middle 80% of its filled states, over all its element's atoms, and its marks are the means around their 10% and 90% points. Its count includes its share of the bonds, so a formally empty shell has one too.", "Energies are from the valence-band top, and states are counted down to −12 eV. A shell may have gaps between its marks, so its centre is a mean and needn't be a level. Weight in a distant band can pull a mark far out, and the centre too.", "The shares of the highest filled and the lowest empty state are means over any states that are degenerate with them. Those within 0.3 eV can differ, since a flatter band nearby can outweigh that state.", "The rest of the states lies in shells that aren't named, such as most elements' outer s, or in no orbital, as between the atoms.", "The remaining notes are on the crystal's structure and ground state.", "In a crystal of molecules, the gap in r²SCAN+rVV10 was typically 35 to 45% narrower than by G₀W₀ in our tests."], "caution": "Some of these results are doubtful; see the notes after them.", "structure": {"cell": {"a": 4.681, "b": 20.264, "c": 7.784, "beta": 108.5}, "sites": [["C", "4e", -0.0182, 0.1038, 0.4887], ["C", "4e", 0.0124, 0.1751, 0.7408], ["C", "4e", 0.1322, 0.6557, 0.937], ["C", "4e", 0.2373, 0.071, 0.594], ["C", "4e", 0.2695, 0.1426, 0.8472], ["C", "4e", 0.3501, 0.5494, 0.6235], ["C", "4e", 0.3835, 0.089, 0.7736], ["C", "4e", 0.4158, 0.169, 0.0362], ["H", "4e", 0.0733, 0.7167, 0.7037], ["H", "4e", 0.1277, 0.5887, 0.15], ["H", "4e", 0.0612, 0.0134, 0.1483], ["H", "4e", 0.3332, 0.6816, 0.0164], ["H", "4e", 0.3248, 0.0302, 0.5367], ["O", "4e", 0.24, 0.5511, 0.4573], ["O", "4e", 0.2439, 0.5116, 0.7259], ["F", "4e", 0.2864, 0.6801, 0.4254], ["F", "4e", 0.2975, 0.2278, 0.0596], ["F", "4e", 0.3779, 0.129, 0.1654]], "relaxed_in": "r²SCAN+rVV10", "starting_structure": "a measured one from the Crystallography Open Database"}, "values": {"filled_shells": {"C 2p": {"electrons_per_atom": 2.6, "centre_eV": -4.57, "lower_mark_eV": -9.5, "upper_mark_eV": -0.5}, "H 1s": {"electrons_per_atom": 0.6, "centre_eV": -5.44, "lower_mark_eV": -10.0, "upper_mark_eV": -2.4}, "O 2p": {"electrons_per_atom": 4.7, "centre_eV": -3.67, "lower_mark_eV": -8.3, "upper_mark_eV": -0.7}, "F 2p": {"electrons_per_atom": 5.3, "centre_eV": -5.34, "lower_mark_eV": -9.2, "upper_mark_eV": -3.4}}, "shares_within_0.3_eV_of_the_valence_band_top_percent": {"C 2p": 92, "O 2p": 6, "F 2p": 1, "the rest": 1}, "shares_within_0.3_eV_of_the_conduction_band_bottom_percent": {"C 2p": 79, "O 2p": 16, "F 2p": 1, "the rest": 4}, "shares_of_the_highest_filled_state_percent": {"C 2p": 94, "O 2p": 5, "the rest": 1}, "shares_of_the_lowest_empty_state_percent": {"C 2p": 78, "O 2p": 17, "F 2p": 1, "the rest": 5}}, "ground_state": {"method": "r²SCAN+rVV10", "program": "our DFT code", "energy_above_hull_meV_per_atom": 226, "magnetic_order": "none"}, "notes_on_the_results": {"notes": ["What a shell has below the lowest energy that is counted, as in the 2s bands of N, O and F, is left out, so its count can be short. That limit may run through a band here, so the marks and centres of H 1s may depend on it.", "The remaining notes are on the crystal's structure and ground state.", "Its volume ends 8% smaller than in the measured structure from which it began. The calculation leaves out thermal and zero-point expansion."]}, "run_times": {"this_property": ["Our DFT code, r²SCAN+rVV10 single point with density of states (72 atoms, 72 k-points, 312-point k-mesh for the density of states): 4.2 min on 16 vCPUs (Intel Xeon)."]}}